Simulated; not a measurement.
{"formula": "BaPd2SnSb", "space_group": "P4/nmm", "property": "optical response and colour of a metal", "method": {"name": "r²SCAN", "program": "dft", "known_error": "In our tests on 21 metals, its reflectance near 633 nm missed the measured one by 4 percentage points in the median, but by 19 to 28 in copper, TiN and AuAl₂, and in an earlier test by 38 in VN."}, "notes": ["The spectrum is that of independent particles, without local fields or spin–orbit coupling. The free electrons' damping isn't calculated, but taken as 0.1 eV. The transitions between bands are smeared by 0.1 eV, and their lifetimes, which would smooth peaks and dips, are left out.", "A reflectance is a flat surface's at normal incidence, and the colour is that of its mirror reflection in daylight. They and ε are means over polarisations. The film is free-standing and has that mean ε, and the sunlight is AM1.5G. The sphere is far smaller than the wavelength, and a value for a range is a mean over photon energy.", "The lowest plasmon is taken as the first energy at which ε₁ rises through zero with an ε₂ under 2, or under 5 if that zero is sharp. The strongest peak of energy loss can lie far higher. Over 8 eV ε₁ often grazes zero, so the plasmon can be many eV wide, and another zero could have counted. Its energy hasn't been tested against measurement."], "caution": "The crystal's structure or ground state is in some doubt; see the notes after the results.", "values": {"unscreened_plasma_energy_of_free_electrons_eV": 4.19, "least_unscreened_plasma_energy_over_polarisations_eV": 2.32, "polarisation_of_plasmon_and_onset": "across c", "lowest_plasmon_eV": 11.44, "interband_onset_eV": null, "reflectance_percent": {"450 nm": 39, "550 nm": 46, "633 nm": 58, "650 nm": 58}, "permittivity_at_633_nm": {"ε1": -5.8, "ε2": 11}, "interband_ε2": {"0.5 eV": 38, "0.75 eV": 30, "1 eV": 30, "1.25 eV": 29, "1.5 eV": 20, "2 eV": 10, "3 eV": 7.6, "5 eV": 6.5}, "plasmonic_quality_−ε1/ε2_at_633_nm": 0.53, "colour_CIELAB": {"L*": 75, "a*": 6, "b*": 11, "C*": 13}, "sunlight_absorbed_by_an_opaque_piece_percent": 42, "daylight_through_a_10_nm_film_percent": 44, "width_of_hyperbolic_range_eV": 0.0, "absorption_of_a_small_sphere_in_water_um2_per_um3": {"400 to 700 nm": 28, "700 to 1350 nm": 5.8}, "mean_interband_ε2_from_800_to_2500_nm": 29}, "structure": {"origin_choice": 2, "cell": {"a": 4.866, "c": 10.445}, "sites": [["Ba", "2c", 0.25, 0.25, 0.2508], ["Pd", "2a", 0.75, 0.25, 0], ["Pd", "2c", 0.25, 0.25, 0.6219], ["Sn", "2c", 0.25, 0.25, 0.8873], ["Sb", "2b", 0.75, 0.25, 0.5]], "relaxed_in": "r²SCAN", "starting_structure": "a calculated one from the Open Quantum Materials Database"}, "ground_state": {"method": "r²SCAN", "program": "dft", "energy_above_hull_meV_per_atom": 40, "magnetic_order": "none"}, "notes_on_the_results": {"notes": ["The free electrons' plasma energy is 4.19 eV (4.9 across c and 2.3 along c). The plasmon is given for light polarised across c, where the crystal conducts best. That polarisation's ε₁ first rises through zero at 2.52 eV, but with an ε₂ of 7.6 that is too damped to count as a plasmon. The lowest zero that is sharp, or has little loss, is the plasmon at 11.44 eV.", "Up to 8 eV, the mean ε₂ of the transitions between bands has a local peak of 8.7 at 4.6 eV. For light polarised across c, the ε₂ of the transitions between bands is already over 1 at 0.3 eV, the lowest energy that is looked at, so no onset is given. A clear window, in which it stays under 1 just above the plasmon, is looked for only where the plasmon lies under 5 eV.", "At 633 nm, depending on the polarisation, it reflects 59% across c and 55% along c, a contrast of 4 points.", "The absorption of a small sphere of it in water has no strong, clear peak between 0.5 and 5 eV, but rises to 65 μm² per μm³ by 5 eV. The sphere's plasmon needs ε₁ near −3.5 and a small ε₂.", "From 0.34 eV to 1.32 eV, ε₁ is negative for one polarisation and positive for another, and that is the widest of several such stretches. But to count as hyperbolic it has to be larger in size than ε₂ in both, and no such range is 0.05 eV wide. Within that stretch it comes nearest at 0.76 eV, where ε is −28 + 38i across c and 19 + 26i along c.", "The remaining notes are on the crystal's structure and ground state.", "The crystal lies 40 meV per atom above another structure of this formula, one from OQMD in space group P2_1/m."]}, "run_times": {"this_property": ["r²SCAN single point with independent-particle optics (10 atoms, 294 k-points, 147-point k-mesh for the optics, 177 bands, k·p interpolation between the k-points): 2.8 min on 4 vCPUs (Intel Xeon)."]}}